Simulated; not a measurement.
{"formula": "GdZnAsO", "space_group": "P4/nmm", "property": "phonon spectrum", "method": {"name": "harmonic phonons by finite displacements in r²SCAN", "program": "The DFT code for the forces and phonopy 4.13 for the interpolation, with our own scripts for the force constants and sums", "known_error": "In our tests of r²SCAN on magnetic insulators, mostly with a U, the highest optical frequency at Γ, without any longitudinal shift, was typically 1% from the measured one and at worst 35% (17 crystals), and the entropy, which lacks the spins' part, up to 22% too low (4)."}, "notes": ["The force constants are from frozen waves at 7 distinct wavevectors, on a superlattice that is at least 11 Å across.", "The LO–TO splitting is from Born charges and ε∞ found by perturbation theory with PBEsol, on the crystal as relaxed in PBEsol, so the longitudinal modes and the highest frequency are less sure than the rest.", "The optical frequencies at Γ are without the shift of the longitudinal modes.", "The sums over the modes are given whether or not the crystal survives to each temperature, and leave out anharmonicity, thermal expansion and the spins' part.", "An instability between the calculated wavevectors could be missed, as could a weak one to a uniform strain.", "The Debye temperature is that of a Debye spectrum with the same mean frequency, and can lie far from the usual one, which rests on the sound waves.", "The dispersion's lines are in the reciprocal axes of the conventional cell, and run from Γ up to the wave that doubles the primitive cell. A point with * is interpolated, which is least sure for the lowest branches, and can make a real mode imaginary. At ζ = 0 the longitudinal modes have their shift for that direction.", "The remaining notes are on the crystal's structure and ground state.", "The gap in r²SCAN is typically 20 to 30% too narrow, by our tests.", "r²SCAN can choose the wrong magnetic order, or give one to a crystal that really has none."], "structure": {"origin_choice": 2, "cell": {"a": 3.967, "c": 8.923}, "sites": [["Gd", "2c", 0.25, 0.25, 0.3738], ["Zn", "2a", 0.75, 0.25, 0], ["As", "2c", 0.25, 0.25, 0.822], ["O", "2b", 0.75, 0.25, 0.5]], "relaxed_in": "r²SCAN", "starting_structure": "a calculated one from the Materials Project"}, "values": {"has_imaginary_modes": false, "highest_frequency_cm-1": 562, "optical_frequencies_at_gamma_cm-1": [50, 50, 88, 97, 97, 118, 118, 124, 151, 151, 174, 188, 188, 198, 225, 335, 335, 344, 445, 485, 485], "highest_longitudinal_frequency_at_gamma_cm-1": 530, "frequencies_at_zone_boundary_cm-1": {"Z": [28, 28, 39, 39, 65, 74, 103, 103, 114, 114, 124, 151, 151, 178, 188, 188, 198, 246, 336, 336, 343, 485, 485, 540], "M": [65, 65, 102, 102, 105, 105, 114, 114, 130, 130, 179, 179, 184, 184, 193, 193, 221, 221, 317, 317, 319, 319, 562, 562], "A": [68, 68, 105, 105, 105, 105, 115, 115, 128, 128, 179, 179, 184, 184, 192, 192, 222, 222, 317, 317, 320, 320, 559, 559], "X": [71, 71, 73, 73, 88, 88, 98, 98, 134, 134, 168, 168, 170, 170, 193, 193, 213, 213, 361, 361, 419, 419, 487, 487], "R": [74, 74, 75, 75, 80, 80, 97, 97, 134, 134, 170, 170, 172, 172, 192, 192, 212, 212, 356, 356, 419, 419, 492, 492]}, "dispersion_cm-1": {"(ζ, 0, 0)": {"ζ = 0": [0, 0, 0, 50, 56, 88, 97, 97, 118, 118, 124, 151, 174, 179, 188, 188, 198, 225, 335, 344, 402, 445, 485, 485], "ζ = 1/8*": [21, 25, 46, 57, 63, 83, 98, 111, 116, 122, 128, 153, 171, 185, 187, 188, 195, 221, 343, 343, 415, 429, 480, 491], "ζ = 1/4*": [44, 46, 73, 73, 77, 81, 98, 111, 123, 130, 147, 158, 168, 184, 189, 192, 196, 217, 344, 362, 401, 443, 467, 498], "ζ = 3/8*": [59, 71, 72, 74, 87, 89, 94, 105, 130, 136, 163, 164, 167, 178, 192, 192, 207, 214, 350, 377, 390, 446, 468, 498], "ζ = 1/2": [71, 71, 73, 73, 88, 88, 98, 98, 134, 134, 168, 168, 170, 170, 193, 193, 213, 213, 361, 361, 419, 419, 487, 487]}, "(ζ, ζ, 0)": {"ζ = 0": [0, 0, 0, 50, 56, 88, 97, 97, 118, 118, 124, 151, 174, 179, 188, 188, 198, 225, 335, 344, 402, 445, 485, 485], "ζ = 1/8*": [29, 40, 58, 59, 76, 80, 109, 113, 119, 121, 130, 158, 170, 185, 189, 189, 193, 219, 327, 347, 418, 439, 467, 503], "ζ = 1/4*": [61, 68, 69, 71, 97, 102, 111, 120, 120, 130, 157, 170, 172, 182, 184, 187, 206, 217, 316, 344, 378, 416, 503, 530], "ζ = 3/8*": [64, 68, 87, 93, 107, 108, 112, 121, 124, 127, 179, 180, 180, 183, 184, 187, 217, 220, 312, 332, 340, 351, 547, 553], "ζ = 1/2": [65, 65, 102, 102, 105, 105, 114, 114, 130, 130, 179, 179, 184, 184, 193, 193, 221, 221, 317, 317, 319, 319, 562, 562]}, "(0, 0, ζ)": {"ζ = 0": [0, 0, 0, 50, 50, 97, 97, 103, 118, 118, 124, 151, 151, 174, 188, 188, 198, 243, 335, 335, 344, 485, 485, 530], "ζ = 1/8*": [9, 9, 19, 49, 49, 98, 98, 100, 118, 118, 124, 151, 151, 174, 188, 188, 198, 243, 335, 335, 344, 485, 485, 532], "ζ = 1/4*": [17, 17, 37, 46, 46, 94, 100, 100, 117, 117, 124, 151, 151, 176, 188, 188, 198, 244, 336, 336, 343, 485, 485, 535], "ζ = 3/8*": [24, 24, 42, 42, 54, 83, 102, 102, 115, 115, 124, 151, 151, 177, 188, 188, 198, 245, 336, 336, 343, 485, 485, 539], "ζ = 1/2": [28, 28, 39, 39, 65, 74, 103, 103, 114, 114, 124, 151, 151, 178, 188, 188, 198, 246, 336, 336, 343, 485, 485, 540]}}, "density_of_states": {"bin_width_cm-1": 40, "percent_of_modes": [1, 14, 19, 10, 24, 7, 0, 1, 8, 4, 2, 3, 4, 3, 0]}, "mean_frequency_cm-1": 204, "mean_frequency_by_element_cm-1": {"Gd": 124, "Zn": 135, "As": 152, "O": 407}, "debye_temperature_of_the_mean_frequency_K": 392, "widest_gap_cm-1": 66, "branch_groups": [{"branches": 18, "range_cm-1": [0, 246], "kinetic_energy_percent": {"Zn": 33, "As": 33, "Gd": 33}}, {"branches": 6, "range_cm-1": [312, 562], "kinetic_energy_percent": {"O": 97}}], "zero_point_energy_meV_per_atom": 38.0, "vibrational_free_energy_meV_per_atom": {"50 K": 37, "100 K": 34, "200 K": 15, "298 K": -13, "600 K": -141, "1000 K": -369}, "vibrational_entropy_J_per_K_mol_atoms": {"50 K": 3.7, "100 K": 11.1, "200 K": 23.3, "298 K": 31.9, "600 K": 48.3, "1000 K": 60.8}, "isochoric_heat_capacity_J_per_K_mol_atoms": {"50 K": 7.2, "100 K": 14.4, "200 K": 20.3, "298 K": 22.5, "600 K": 24.3, "1000 K": 24.7}, "isochoric_specific_heat_at_298_K_J_per_g_K": 0.287, "mean_on_site_force_constant_N_per_m": {"Gd": 178, "Zn": 81, "As": 115, "O": 164}, "rms_displacement_along_one_axis_at_298_K_Å": {"Gd": 0.078, "Zn": 0.106, "As": 0.093, "O": 0.082}, "rms_displacement_along_one_axis_at_0_K_Å": {"Gd": 0.033, "Zn": 0.048, "As": 0.043, "O": 0.054}, "rms_displacement_by_axis_at_298_K_Å": {"Gd": {"c": 0.083, "perpendicular to c": 0.076}, "Zn": {"c": 0.119, "perpendicular to c": 0.1}, "As": {"c": 0.091, "perpendicular to c": 0.094}, "O": {"c": 0.093, "perpendicular to c": 0.076}}}, "ground_state": {"method": "r²SCAN", "program": "dft", "energy_above_hull_meV_per_atom": 0, "magnetic_order": "antiferromagnetic"}, "notes_on_the_results": {"notes": ["The zone's boundary is listed only where a wave doubles the cell. The softest mode there has 88% of its kinetic energy on Gd, and moves the atoms mostly perpendicular to c.", "The forces are those of its calculated antiferromagnetic order at 0 K."]}, "run_times": {"this_property": ["r²SCAN single point (8 atoms, 256 k-points, spin-polarised): 39 s on 4 vCPUs (AMD EPYC).", "r²SCAN single point, 30 runs (spin-polarised): from 22 s (8 atoms, 256 k-points) to 2.2 min (32 atoms, 64 k-points) on 16 vCPUs, summing to 30 min.", "PBEsol single point, 3 runs (8 atoms, spin-polarised): from 8 s (64 k-points) to 25 s (512 k-points) on 4 vCPUs (AMD EPYC), summing to 50 s.", "PBEsol relaxation (8 atoms, 128 k-points, spin-polarised, 5 steps): 20 s on 4 vCPUs (AMD EPYC).", "PBEsol single point with band energies, 4 runs (8 atoms, 294 k-points, spin-polarised): from 22 s (bands at 6 k-points) to 38 s (bands at 101 k-points) on 4 vCPUs (AMD EPYC), summing to 1.8 min.", "PBEsol DFPT permittivity and Born charges with their ground state (8 atoms, 294 k-points, 2,048-point k-mesh for the field's response in a reduced basis, 4,000-point k-mesh for the sum of the electric susceptibility, spin-polarised): 3.5 min on 16 vCPUs (AMD EPYC).", "phonopy, phonon spectrum and thermal properties from given force constants (8 atoms): 2 s on 4 vCPUs (AMD EPYC).", "phonopy, phonon density of states from given force constants (8 atoms): 1 s on 4 vCPUs (AMD EPYC).", "phonopy, phonon dispersion from given force constants (8 atoms): 1 s on 4 vCPUs (AMD EPYC).", "Together these used 9.1 vCPU-hours."]}}